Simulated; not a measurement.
{"formula": "Ca2NiNb2O8", "space_group": "C2/c", "property": "magnetic ground state among collinear orders", "method": {"name": "r²SCAN+U (U = 2.4 eV on Ni)", "program": "dft", "known_error": "On oxides and halides with a U in our tests, it told rightly whether a magnet has a net moment or is an antiferromagnet in 158 of 184, missed measured ordered moments by 0.3 μB on average, and gave an order to 10 of 11 that really have none. Its competing phases and elements may have used any of our builds. Put on one zero, their energies agreed within 0.13 meV per atom in nine of ten, but about one magnetic run in fifty ended in another state."}, "notes": ["The moments are spins alone, and a site's is that within a sphere whose radius is about 0.4 of its atom's shortest bond.", "A label such as O1 counts that element's sites, in the structure's order.", "In our tests on oxides of divalent Mn or Ni, the gap in r²SCAN with a U was mostly too narrow, by up to 1.8 eV."], "caution": "Some of these results are doubtful; see the notes after them.", "values": {"magnetic_order": "ferromagnetic", "kind_of_order_is_decided_in_this_method": false, "net_moment_μB_per_formula_unit": 2.0, "magnetisation_T": 0.15, "site_moments_μB": {"Ni": 1.72, "O1": 0.05}, "list_of_orders": [{"order": "spins opposed in none of the Ni–Ni pairs at 3.19 Å, all at 5.27 Å and half at 9.78 Å", "energy_meV_per_magnetic_atom": 0.0}, {"order": "spins opposed in none of the Ni–Ni pairs at 3.19 Å, none at 5.27 Å and all at 9.78 Å", "energy_meV_per_magnetic_atom": 0.0}, {"order": "parallel spins", "energy_meV_per_magnetic_atom": 0}, {"order": "spins opposed in half of the Ni–Ni pairs at 3.19 Å, half at 5.27 Å and half at 9.78 Å", "energy_meV_per_magnetic_atom": 0.8}, {"order": "spins opposed in all of the Ni–Ni pairs at 3.19 Å, all at 5.27 Å and all at 9.78 Å", "energy_meV_per_magnetic_atom": 1.8}]}, "structure": {"cell": {"a": 18.664, "b": 6.181, "c": 5.432, "beta": 91.01}, "sites": [["Ca", "8f", 0.2073, 0.193, 0.2443], ["Ni", "4e", 0, 0.1348, 0.25], ["Nb", "8f", 0.1091, 0.3421, 0.7622], ["O", "8f", 0.0556, 0.1409, 0.5847], ["O", "8f", 0.0684, 0.3695, 0.0996], ["O", "8f", 0.1818, 0.4451, 0.5199], ["O", "8f", 0.1826, 0.1439, 0.8466]], "relaxed_in": "r²SCAN+U (U = 2.4 eV on Ni)", "starting_structure": "a calculated one from the Materials Project"}, "ground_state": {"method": "r²SCAN+U", "program": "dft", "energy_above_hull_meV_per_atom": 114}, "notes_on_the_results": {"notes": ["By their coarse meshes of k-points, the list's energies can be several meV off.", "The magnetic order is undecided, since the lowest states are too close to rank with confidence. One of them has opposed spins and no net moment, and the values are for another.", "This is the lowest state found from ten collinear starts. The list's distances and energies, per Ni, are from rougher runs with fewer k-points, on the structure relaxed from parallel spins. With the full k-points, and relaxed only where that promised a gain, the best other state lies within 0.1 meV per Ni of it. The gap depends on the order: in r²SCAN+U and on the same k-points, another state, with opposed spins and no net moment, has a gap that is 0.10 eV wider. In the rougher runs, an opposed order at +0.8 meV per Ni has a gap in r²SCAN+U that is 0.19 eV wider than parallel spins'. The list leaves out further states, from +0.8 up."]}}